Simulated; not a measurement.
{"formula": "FeCoAl2", "space_group": "P4/mmm", "property": "Bader charges", "method": {"name": "r²SCAN, with Bader's analysis of the density", "program": "our DFT code", "known_error": "In our tests on over 100 crystals, our DFT code's and VASP's mean charges of an element differed by 0.01 e in the median, and by about 0.3 e at most, in perchlorates, where our DFT code's match a calculation with all the electrons."}, "notes": ["A Bader charge is not an oxidation state: in a salt it's usually smaller, and in an alloy it also counts how the atoms share the space.", "Our own script averages the atoms' charges, and gives any maximum of the density on a bond between two like atoms of a non-metal or metalloid to those atoms.", "Electrons between the atoms, as in an electride, count as an atom's unless the density has a maximum there.", "The remaining notes are on the crystal's structure and ground state.", "r²SCAN puts the magnetic metals Cr, Fe and Co too low in energy beside many of their compounds, so one that has been made can seem unstable, most of all where that element is among its competing phases.", "r²SCAN can give a metal moments that are too large, or that the real one lacks, and can choose the wrong order."], "caution": "The crystal's structure or ground state is in some doubt; see the notes after the results.", "values": {"mean_charges_e": {"Fe": -1.86, "Co": -1.86, "Al": 1.86}, "mean_basin_volumes_Å3": {"Fe": 18.1, "Co": 17.7, "Al": 5.6}}, "structure": {"cell": {"a": 4.066, "c": 2.848}, "sites": [["Fe", "1a", 0, 0, 0], ["Co", "1c", 0.5, 0.5, 0], ["Al", "2e", 0, 0.5, 0.5]], "relaxed_in": "r²SCAN", "starting_structure": "a calculated one from the Open Quantum Materials Database"}, "ground_state": {"method": "r²SCAN", "program": "our DFT code", "energy_above_hull_meV_per_atom": 44, "magnetic_order": "ferrimagnetic"}, "notes_on_the_results": {"notes": ["The remaining notes are on the crystal's structure and ground state.", "Another structure of this formula, one built by analogy with a form of CoNiAl₂, in space group P4/mmm too but with its atoms arranged differently, lies 29 meV per atom below the crystal."]}, "run_times": {"this_property": ["Our DFT code, r²SCAN single point with Bader charges (4 atoms, 4,536 k-points, spin-polarised): 75 s on 4 vCPUs (AMD EPYC)."]}}